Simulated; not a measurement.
{"formula": "PbInBr2F", "space_group": "Pmmn", "property": "refractive index and optical absorption", "method": {"name": "r²SCAN with spin–orbit coupling, by independent particles, with the shift that would give HSE06's gap without the coupling, and without excitons, local fields or phonons", "program": "dft", "known_error": "In our tests it missed 15 measured gaps of compounds of Tl, Pb or Bi by 0.4 eV on average, mostly too low, and eight refractive indices were 4% too high."}, "notes": ["Each transition is smeared by 0.1 eV, which limits how well an onset is placed.", "Local fields would lower the index and the absorption most for light polarised perpendicular to its layers. In our tests on four layered semiconductors, that index less the one within the layers was 0.2 to 0.6 too high, so a large birefringence may be half the real one, and a small one many times too small or of the wrong sign.", "In our tests on five halides of Tl or Pb, HSE06's gap with the coupling was 0.4 to 1.0 eV narrower than the measured one.", "The remaining notes are on the crystal's structure and ground state.", "Without spin–orbit coupling, the gap in r²SCAN+rVV10 of a halide of Tl or Pb is typically about 10% too narrow.", "With spin–orbit coupling a gap in r²SCAN+rVV10 is usually too narrow, so it needn't be nearer the real one than the gap without."], "values": {"refractive_index_at_long_wavelengths": 2.3, "electronic_permittivity": 5.27, "refractive_index_at_589_nm": 2.5, "refractive_index_at_589_nm_by_polarisation": {"along a": 2.54, "along b": 2.58, "along c": 2.36}, "birefringence_at_long_wavelengths": 0.162, "birefringence_at_589_nm": 0.223, "abbe_number": null, "onset_of_direct_absorption_at_1_per_μm_eV": 2.7, "onset_above_band_gap_eV": 0.11, "onset_of_direct_absorption_at_10_per_μm_eV": 3.09, "direct_absorption_at_589_nm_per_μm": 0, "efficiency_of_an_ideal_solar_cell_0.5_μm_thick_by_direct_absorption_percent": 8.2}, "structure": {"origin_choice": 2, "cell": {"a": 4.434, "b": 8.024, "c": 8.063}, "sites": [["Pb", "2a", 0.25, 0.25, 0.126], ["In", "2b", 0.25, 0.75, 0.4504], ["Br", "4e", 0.25, 0.502, 0.7914], ["F", "2a", 0.25, 0.25, 0.4059]], "relaxed_in": "r²SCAN+rVV10", "starting_structure": "a calculated one from the Alexandria database"}, "ground_state": {"method": "r²SCAN+rVV10", "program": "dft", "energy_above_hull_meV_per_atom": 80, "magnetic_order": "none"}, "notes_on_the_results": {"notes": ["Every transition is moved up by 0.38 eV, which without the coupling would make the least direct gap 3.05 eV, as in HSE06. The coupling narrows r²SCAN's least direct gap by 0.37 eV, to 2.30 eV, which the shift makes 2.68 eV. It narrows r²SCAN's band gap by 0.41 eV, and the same change turns the 3.01 eV in HSE06 into 2.60 eV.", "The polarisations' onsets lie close together: their spread, from where one reaches 1 per μm to where all do, is 0.03 eV.", "Up to 10 eV, the mean ε₂, smoothed by 0.1 eV, has peaks of 5.2 at 3.5 eV and 8.6 at 4.8 eV.", "The mean index rises by 0.2265 from 656 to 486 nm, for an Abbe number of 6.6, which doesn't count, since the crystal absorbs at or near those wavelengths.", "Sunlight (AM1.5G) offers 5.1 mA/cm² above the band gap of 2.60 eV, of which a film 500 nm thick on a mirror, with no reflection at its front, absorbs 3.9 by direct transitions. With only the radiative loss of a perfect absorber with that gap, a film's efficiency would be 8.2%.", "Without the coupling, by the same functional and shift, absorption would reach 1 per μm at 3.09 eV, which is 0.08 eV above its band gap of 3.01 eV; the spread between polarisations would be 0.23 eV; the index at 589 nm would be 2.39; the Abbe number would be 10.4; a film's efficiency would be 3.4%.", "The remaining notes are on the crystal's structure and ground state.", "The crystal's relaxation began in space group P2_1/m with 10 atoms in the primitive cell, and ended within 0.03 Å of the higher symmetry of space group Pmmn."]}, "run_times": {"this_property": ["r²SCAN single point, 2 runs (10 atoms): 8 s (36 k-points) and 21 s (150 k-points) on 4 vCPUs (Intel Xeon).", "r²SCAN single point with band energies (10 atoms, 36 k-points, bands at 81 k-points): 18 s on 16 vCPUs (Intel Xeon).", "r²SCAN single point with band energies, 2 runs (10 atoms, 36 k-points): 10 s (bands at 9 k-points) and 11 s (bands at 10 k-points) on 4 vCPUs (Intel Xeon).", "HSE06 single point with band energies (10 atoms, 45 k-points, bands at 8 k-points): 21 s on 16 vCPUs (Intel Xeon).", "r²SCAN+SOC single point with band energies (10 atoms, 36 k-points, with a search for the band edges over many further k-points): 21 s on 16 vCPUs (Intel Xeon).", "r²SCAN+SOC single point with independent-particle optics (10 atoms, 54 k-points, 1,458-point k-mesh for the optics, 200 bands): 9.3 min on 16 vCPUs (Intel Xeon).", "r²SCAN single point with independent-particle optics (10 atoms, 54 k-points, 1,458-point k-mesh for the optics, 100 bands): 98 s on 16 vCPUs (Intel Xeon).", "r²SCAN single point with independent-particle optics (10 atoms, 60 k-points, 30-point k-mesh for the optics, 100 bands, k·p interpolation between the k-points): 62 s on 4 vCPUs (Intel Xeon).", "Together these used 3.3 vCPU-hours."]}}